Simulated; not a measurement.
{"formula": "CsTlSiSe2S", "space_group": "C2/m", "property": "band gap", "method": {"name": "HSE06, without phonons or spin–orbit coupling, but for the values that name the coupling", "program": "dft", "known_error": "In our tests on 150 semiconductors to which it gave 1 to 4 eV, HSE06 missed the measured gap by 0.3 eV on average, and was up to about 1 eV too narrow in ionic ones."}, "notes": ["HSE06's band edges were sought on its k-mesh, at points where the ground state's bands lie at or near their edges, and where its own levels pointed to a narrower gap. So a place that symmetry doesn't fix is usually taken from those bands, and is only rough.", "The change that spin–orbit coupling makes to the gap is from HSE06 made self-consistent with it.", "In our tests on 16 gaps under 4 eV, HSE06 with the coupling was 0.2 eV narrower than measured on average, and it can be 1 eV narrower in an ionic crystal.", "Coordinates of k are in the reciprocal axes of the conventional cell."], "structure": {"cell": {"a": 13.774, "b": 7.013, "c": 10.093, "beta": 128.64}, "sites": [["Cs", "4i", 0.2188, 0, 0.8364], ["Tl", "4i", 0.4004, 0, 0.6214], ["Si", "4i", 0.1123, 0, 0.1808], ["Se", "4i", 0.1115, 0, 0.4007], ["Se", "4i", 0.3045, 0, 0.2601], ["S", "4g", 0, 0.2297, 0]], "relaxed_in": "r²SCAN+rVV10", "starting_structure": "a calculated one from the Open Quantum Materials Database"}, "values": {"band_gap_eV": 3.07, "gap_type": "indirect", "valence_top_at": "zone-boundary point k = (0.5, 0.5, 0)", "conduction_bottom_at": "near k = (0, 0, 0.33)", "least_direct_gap_eV": 3.23, "least_direct_gap_at": "zone-boundary point k = (0.5, 0.5, 0)", "band_gap_with_spin_orbit_eV": 2.97, "least_direct_gap_with_spin_orbit_eV": 3.08}, "ground_state": {"method": "r²SCAN+rVV10", "program": "dft", "energy_above_hull_meV_per_atom": 0, "band_gap_eV": 2.64, "band_gap_with_spin_orbit_eV": 2.55, "magnetic_order": "none"}, "run_times": {"this_property": ["HSE06 single point with band energies, 2 runs (12 atoms): 14 s (16 k-points, bands at 3 k-points) and 61 s (36 k-points, bands at 6 k-points) on 16 vCPUs (Intel Xeon).", "HSE06+SOC single point with band energies (12 atoms, 16 k-points, bands at 3 k-points): 92 s on 32 vCPUs (Intel Xeon).", "Together these used 69 vCPU-minutes."]}}